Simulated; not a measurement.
{"formula": "Cu2HgSnSe3S", "space_group": "Cm", "property": "point defect", "of": {"defect": "La on Hg's site"}, "method": {"name": "r²SCAN supercell at one k-point, searched from several starting structures in PBEsol, corrected for its size, and set against HSE06's band edges", "program": "VASP 6.6.1, with our DFT code for the band edges and the permittivity, and pydefect 0.10.1 for the correction", "known_error": "Twenty donors' levels were 0.15 eV from measured ones on average, but the seven deeper than 0.1 eV were 0.4 off and the worst 1.4; formation energies were 0.5 eV off for Schottky and Frenkel pairs, nearly all in halides, and a like calculation of neutral oxygen vacancies was 0.8 eV off; those tests had no host whose gap r²SCAN closes."}, "notes": ["Charges from +1 to −1 were calculated, in a supercell of 48 atoms whose images lie 10.8 Å apart. There, at one mean-value k-point, away from Γ, VASP relaxed twelve defect structures with PBEsol, and then, with r²SCAN, the best at each charge that the defect held. A relaxation stops, often at its first step in the second functional, once it is predicted to gain under 4 meV more in the first or 8 meV in the second, and that gain is counted. One that runs out of steps may have up to 50 meV left. The size correction (after Kumagai and Oba) uses a static permittivity of 16.1 to 18.6 by axis, from our DFT code's perturbation theory with r²SCAN. That functional gives this crystal next to no gap, so the permittivity is a rough one, from a coarse k-mesh that avoids the points of high symmetry.", "Where La has a partly filled d or f shell, its levels are less sure, since r²SCAN misplaces such a shell.", "The remaining notes are on the crystal's structure and ground state.", "r²SCAN puts Cu's and Ag's filled d levels too high, so such a compound's gap is typically 0.6 to 1.1 eV too narrow, and can close."], "caution": "Some of these results are doubtful; see the notes after them.", "values": {"host_band_gap_eV": 0.41, "stable_charges": [1, 0], "transition_levels": [{"charges": "+1/0", "above_valence_band_eV": 0.4, "below_conduction_band_eV": 0.01, "kind": "shallow donor"}], "formation_energy_with_fermi_level_at_valence_band_top_eV": {"+1": 1.08, "0": 1.48}, "formation_energy_with_fermi_level_in_mid_gap_eV": 1.28, "growth_for_these_energies": {"favours_the_defect": "most", "chemical_potentials_from_elements_at_0_K_eV": {"La": -5.37, "Hg": 0.0}, "in_equilibrium_with": ["the phases into which the crystal would decompose, in its place", "elemental Hg", "solid HgSe from the Materials Project", "solid SnSe from the Materials Project", "solid Cu₃SnS₄ from Alexandria", "solid Cu₂HgSnSe₄ from the Materials Project", "solid La₃CuSnS₇ from the Materials Project"]}}, "structure": {"cell": {"a": 8.185, "b": 8.199, "c": 6.979, "beta": 125.59}, "sites": [["Cu", "4b", 0, 0.2354, 0], ["Hg", "2a", 0.4898, 0, 0.4815], ["Sn", "2a", 0.9987, 0, 0.4839], ["Se", "2a", 0.611, 0, 0.1987], ["Se", "4b", 0.1371, 0.2431, 0.7715], ["S", "2a", 0.0982, 0, 0.2107]], "relaxed_in": "r²SCAN", "starting_structure": "a calculated one from the Open Quantum Materials Database"}, "ground_state": {"method": "r²SCAN", "program": "our DFT code", "energy_above_hull_meV_per_atom": 11, "magnetic_order": "none"}, "notes_on_the_results": {"notes": ["Aligned by the mean electrostatic potential, HSE06's valence-band top lies 0.53 eV below r²SCAN's, and its conduction-band bottom 0.12 eV below r²SCAN's, whose gap is 0.00 eV with the supercell's settings. Since its bands meet or nearly do, r²SCAN's edges needn't be the same states as HSE06's, so whatever rests on them is rough. Spin–orbit coupling is left out, and may narrow that gap by up to a few tenths of an eV. Unless it is said below, a deep level stays put while those edges move, so its depth changes by that edge's shift.", "The level (+1/0) is shallow: no deeper state of its electron was found by a search that began in PBEsol, and a hydrogen-like model with a calculated band mass of 0.12 free-electron masses binds it by under 0.01 eV.", "At a charge of +1, it has 1 S at 2.73 Å and 3 Se at 2.85 to 2.95 Å, where Hg had 1 S at 2.61 Å and 3 Se at 2.67 Å, and lies 0.6 Å off the site.", "These energies put the crystal 11 meV per atom above its competing phases of other formulas, which is within the functional's error, so it is taken as level with them, which narrows the chemical potentials' range or fixes them.", "With the Fermi level at the valence-band top, the formation energy is 3.09 eV at a charge of −1. By these runs that charge is never stable, and in a larger cell the defect may not keep it.", "With so narrow a gap in r²SCAN the bands are far from parabolic, so the band mass is rough, and so is a shallow level's depth. Only the nearest neighbours are listed, so longer bonds may be left out."]}, "run_times": {"this_property": ["Our DFT code, r²SCAN single point (8 atoms, 60 k-points): 9 s on 4 vCPUs (Intel Xeon 6975P-C).", "Our DFT code, HSE06 single point with band energies, 2 runs (8 atoms, 75 k-points): 86 s (bands at 5 k-points) and 2.2 min (bands at 3 k-points) on 16 vCPUs (AMD EPYC).", "Our DFT code, HSE06 single point (8 atoms, 75 k-points): 80 s on 16 vCPUs (AMD EPYC).", "Our DFT code, r²SCAN single point with band energies (8 atoms, 100 k-points, bands at 4 k-points): 17 s on 4 vCPUs (Intel Xeon 6975P-C).", "Our DFT code, r²SCAN DFPT permittivity and Born charges with their ground state (8 atoms, 45 k-points): 6.6 min on 4 vCPUs (AMD EPYC 9R45).", "Our DFT code, r²SCAN DFPT Γ-point phonons with their ground state (8 atoms, 45 k-points): 35 min on 4 vCPUs (AMD EPYC 9R45).", "pydefect, finite-size charge corrections, 11 runs: 2 to 3 s each on 4 vCPUs, summing to 31 s.", "Its runs, timed or not, include those on the perfect crystal, and any on an element, but not those behind its hull of competing phases."]}}